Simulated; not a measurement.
{"formula": "Tl2Ni3PtS6", "space_group": "P-3m1", "property": "refractive index and optical absorption", "method": {"name": "r²SCAN by independent particles, moved to HSE06's gap, without excitons, local fields, phonons or spin–orbit coupling", "program": "dft"}, "notes": ["The onsets share the error of HSE06's gap. In our tests on eight compounds of Cr, Fe, Co or Ni without moments, HSE06's gap was always wider than the measured one, by 0.5 to 2.3 eV, about as much as it lay above plain r²SCAN's.", "Coordinates of k are in the reciprocal axes of the conventional cell."], "caution": "Some of these results are doubtful; see the notes after them.", "structure": {"cell": {"a": 6.861, "c": 6.024}, "sites": [["Tl", "2d", "1/3", "2/3", 0.369], ["Ni", "3e", 0.5, 0, 0], ["Pt", "1a", 0, 0, 0], ["S", "6i", 0.1775, 0.8225, 0.8168]], "relaxed_in": "r²SCAN", "starting_structure": "a calculated one from the Open Quantum Materials Database"}, "values": {"refractive_index_at_long_wavelengths": 3.33, "electronic_permittivity": 11.1, "refractive_index_at_589_nm": 4.56, "refractive_index_at_589_nm_by_polarisation": {"across c": 4.66, "along c": 4.35}, "birefringence_at_long_wavelengths": 0.307, "birefringence_at_589_nm": 0.317, "abbe_number": null, "onset_of_direct_absorption_at_1_per_μm_eV": 1.98, "onset_above_band_gap_eV": 0.41, "onset_of_direct_absorption_at_10_per_μm_eV": 2.18, "direct_absorption_at_589_nm_per_μm": 4.4, "efficiency_of_an_ideal_solar_cell_0.5_μm_thick_by_direct_absorption_percent": 17.9}, "ground_state": {"method": "r²SCAN", "program": "dft", "energy_above_hull_meV_per_atom": 7, "magnetic_order": "none"}, "notes_on_the_results": {"notes": ["The shift to HSE06's gap, of 1.04 eV, is probably set by d or f levels. It would then be false for the other transitions, and this spectrum far from the real one.", "Every transition is moved up by 1.04 eV, which makes the least direct gap 1.88 eV, as in HSE06. The band gap in HSE06 is 1.57 eV, and without phonons nothing is absorbed between the two.", "The transition across r²SCAN's least direct gap, at a point near k = (0.35, 0.29, 0.5), is forbidden or nearly so: its Kane energy 2|p|²/m is under 0.01 eV. The first transition at that point whose mean Kane energy is 1 eV or more lies 1.21 eV higher.", "The polarisations' onsets lie close together: their spread, from where one reaches 1 per μm to where all do, is 0.01 eV.", "Up to 9 eV, the mean ε₂, smoothed by 0.1 eV, has peaks of 19 at 2.9 eV and 7.4 at 5.9 eV.", "Light of 589 nm lies above the direct gap, so the index there is the real part of a complex one, which we haven't tested and which can change fast with the wavelength. The mean index rises by 0.4378 from 656 to 486 nm, for an Abbe number of 8.2, which doesn't count, since the crystal absorbs at or near those wavelengths.", "Sunlight (AM1.5G) offers 26.6 mA/cm² above the band gap of 1.57 eV, of which a film 500 nm thick on a mirror, with no reflection at its front, absorbs 15.5 by direct transitions. With only the radiative loss of a perfect absorber with that gap, a film's efficiency would be 17.9%. With so indirect a gap a real film also absorbs with a phonon's help, as silicon does, and could be far more efficient. That is as uncertain as the absorption near the edge.", "The shift exceeds the gap that it corrects, so the strength of the absorption near the edge is uncertain. If p, d or f levels of Tl and Pt form a band edge, spin–orbit coupling mixes them, which can brighten a weak or forbidden transition, though not one that parity forbids.", "The remaining notes are on the crystal's structure and ground state.", "Without spin–orbit coupling, a narrow gap in r²SCAN of a compound of Sb, Te, Hg or Tl can be too wide as well as too narrow."], "on_the_method": {"known_error": "In our test on pyrite, in which so large a shift was set by d levels, this method put the edge of absorption over 1 eV too high."}}, "run_times": {"this_property": ["HSE06 single point with band energies (12 atoms, 80 k-points, bands at 5 k-points): 71 s on 16 vCPUs (Intel Xeon).", "r²SCAN single point with independent-particle optics (12 atoms, 150 k-points, 135 bands, k·p interpolation between the k-points): 89 s on 4 vCPUs (Intel Xeon).", "r²SCAN single point with independent-particle optics (12 atoms, 150 k-points, 1 k-point for the optics, 38 empty bands): 37 s on 4 vCPUs (Intel Xeon).", "Together these used 27 vCPU-minutes."]}}